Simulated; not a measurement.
{"material": "amorphous Y₀.₇Tb₀.₃O₁.₀₉N₀.₂₇ on 4H-SiC", "family": "amorphous insulators on GaN and silicon carbide", "design": {"channel": "4H-SiC", "host": "Y", "guest": "Tb", "share": 0.3, "nitrogen": 0.2}, "what": "one periodic stack of amorphous Y₀.₇Tb₀.₃O₁.₀₉N₀.₂₇ and 4H-SiC(0001), with two interfaces", "formula": "Tb12Y28C120H24N14O51Si120", "method": "Quenched from the melt with the learned potential PET-MAD, and partly relaxed in r²SCAN (our DFT code) with the channel's inner planes held. The barriers use this stack's line-up, HSE06 edges for the channel, and dielectric-dependent PBE0 edges for the vibrating glass. The channel is two mirrored halves, whose backs are capped with hydrogen and face each other across a gap.", "check_against_measurements": {"summary": "Barriers for holes were compared with 18 photoemission values from three groups, mostly of simple oxides on GaN. A change of insulator within one group's values was 0.63 eV off, against 1.03 eV for predicting no change, but among the metal oxides alone it was hardly better than predicting no change. Barriers for electrons failed the same check (1.6 eV off, no better than no change), and oxynitrides, the interface's own dipole and the other properties are unchecked.", "properties": {"barrier for holes": {"bar": "missed, with an error in a change of 0.63 eV, where 0.5 was allowed and predicting no change gives 1.03", "least_change_taken_as_resolved": "0.65 eV"}}, "failed": {"barrier for electrons": "an error in a change of 1.63 eV, against a bar of 0.50 and 1.60 for predicting no change"}}, "known_limit": "Against 12 measured cases on GaN and SiC, ten of this method's conduction edges were within about 0.8 eV, as often high as low. MgO's was about 3 eV too low, and that of an oxide of Al and Ti 1.5 eV too high. So a change in the barrier for electrons between insulators was no better than predicting none. Where our DFT code holds a lanthanide's 4f shell in the core, it uses pslibrary's PAW files with an added f projector. That projector was set by agreement with VASP, so a repeat in VASP isn't wholly independent.", "caveats": ["The learned potential treated Tb as Y. DFT has Tb with its 4f shell in the core, so the edges leave out any 4f levels.", "By our own rule, a cell is partly crystallised if its cations' strongest Bragg peak is over half a perfect crystal's. Glassy ones have 0.15 to 0.4 of it, and some lie between.", "The hybrid's gaps of these glasses can miss those of real films by about 2 eV either way. Silica's is 9.9 eV against a measured 8.9 (Afanas'ev and Stesmans, 2000), and MgO's barriers on GaN are 2.3 eV for holes and 0.1 for electrons, against a measured 1.2 and 2.8 (Supardan and colleagues, 2019)."], "quench_ps": 13.8, "partly_crystallised": false, "strongest_bragg_peak_of_the_cations": 0.31, "barriers_ev": {"electrons": -0.575, "holes": 1.279}, "r2scan_gap_at_one_k_point_ev": 1.463, "largest_force_left_ev_angstrom": 0.042, "structure_from_learned_potential": {"lattice_angstrom": [[9.228, 5.328, 0.0], [-9.228, 5.328, 0.0], [0.0, 0.0, 47.461]], "sites_fractional": [["Si", 0.01, 0.5034, 0.5805], ["Si", 0.1623, 0.8337, 0.5771], ["Si", 0.9986, 0.0032, 0.5785], ["Si", 0.1717, 0.3333, 0.5777], ["Si", 0.3409, 0.6638, 0.5764], ["Si", 0.3307, 0.165, 0.5724], ["Si", 0.4952, 0.4947, 0.5767], ["Si", 0.6684, 0.8437, 0.5783], ["Si", 0.4927, 0.9952, 0.5775], ["Si", 0.6562, 0.3248, 0.5776], ["Si", 0.8285, 0.6674, 0.5817], ["Si", 0.8321, 0.1737, 0.58], ["C", 0.1701, 0.6693, 0.5647], ["C", 0.3296, 0.9981, 0.5632], ["C", 0.1649, 0.1653, 0.5633], ["C", 0.3328, 0.4952, 0.5624], ["C", 0.5015, 0.8358, 0.5632], ["C", 0.4978, 0.3315, 0.5625], ["C", 0.664, 0.6686, 0.566], ["C", 0.8349, 0.0067, 0.5648], ["C", 0.6616, 0.1635, 0.5644], ["C", 0.8316, 0.4977, 0.5675], ["C", 0.9944, 0.8322, 0.565], ["C", 0.0034, 0.3355, 0.5652], ["Si", 0.1666, 0.6665, 0.525], ["Si", 0.3328, 0.9992, 0.5237], ["Si", 0.1658, 0.1663, 0.5238], ["Si", 0.333, 0.4992, 0.5238], ["Si", 0.5008, 0.8341, 0.5243], ["Si", 0.5, 0.3333, 0.5234], ["Si", 0.6667, 0.6677, 0.5255], ["Si", 0.8334, 0.0014, 0.5251], ["Si", 0.6664, 0.166, 0.5248], ["Si", 0.8336, 0.4999, 0.5261], ["Si", 0.9979, 0.8323, 0.5252], ["Si", 0.0005, 0.334, 0.5254], ["C", 0.1667, 0.5, 0.5112], ["C", 0.3333, 0.8333, 0.5112], ["C", 0.1667, 1.0, 0.5112], ["C", 0.3333, 0.3333, 0.5112], ["C", 0.5, 0.6667, 0.5112], ["C", 0.5, 0.1667, 0.5112], ["C", 0.6667, 0.5, 0.5112], ["C", 0.8333, 0.8333, 0.5112], ["C", 0.6667, 1.0, 0.5112], ["C", 0.8333, 0.3333, 0.5112], ["C", 0.0, 0.6667, 0.5112], ["C", 0.0, 0.1667, 0.5112], ["Si", 0.1667, 0.5, 0.4713], ["Si", 0.3333, 0.8333, 0.4713], ["Si", 0.1667, 1.0, 0.4713], ["Si", 0.3333, 0.3333, 0.4713], ["Si", 0.5, 0.6667, 0.4713], ["Si", 0.5, 0.1667, 0.4713], ["Si", 0.6667, 0.5, 0.4713], ["Si", 0.8333, 0.8333, 0.4713], ["Si", 0.6667, 1.0, 0.4713], ["Si", 0.8333, 0.3333, 0.4713], ["Si", 0.0, 0.6667, 0.4713], ["Si", 0.0, 0.1667, 0.4713], ["C", 0.1667, 0.6667, 0.458], ["C", 0.3333, 0.0, 0.458], ["C", 0.1667, 0.1667, 0.458], ["C", 0.3333, 0.5, 0.458], ["C", 0.5, 0.8333, 0.458], ["C", 0.5, 0.3333, 0.458], ["C", 0.6667, 0.6667, 0.458], ["C", 0.8333, 0.0, 0.458], ["C", 0.6667, 0.1667, 0.458], ["C", 0.8333, 0.5, 0.458], ["C", 0.0, 0.8333, 0.458], ["C", 0.0, 0.3333, 0.458], ["Si", 0.1667, 0.6667, 0.4182], ["Si", 0.3333, 0.0, 0.4182], ["Si", 0.1667, 0.1667, 0.4182], ["Si", 0.3333, 0.5, 0.4182], ["Si", 0.5, 0.8333, 0.4182], ["Si", 0.5, 0.3333, 0.4182], ["Si", 0.6667, 0.6667, 0.4182], ["Si", 0.8333, 0.0, 0.4182], ["Si", 0.6667, 0.1667, 0.4182], ["Si", 0.8333, 0.5, 0.4182], ["Si", 0.0, 0.8333, 0.4182], ["Si", 0.0, 0.3333, 0.4182], ["C", 1.0, 0.5, 0.4051], ["C", 0.1667, 0.8333, 0.4051], ["C", 0.0, 0.0, 0.4051], ["C", 0.1667, 0.3333, 0.4051], ["C", 0.3333, 0.6667, 0.4051], ["C", 0.3333, 0.1667, 0.4051], ["C", 0.5, 0.5, 0.4051], ["C", 0.6667, 0.8333, 0.4051], ["C", 0.5, 1.0, 0.4051], ["C", 0.6667, 0.3333, 0.4051], ["C", 0.8333, 0.6667, 0.4051], ["C", 0.8333, 0.1667, 0.4051], ["Si", 1.0, 0.5, 0.3652], ["Si", 0.1667, 0.8333, 0.3652], ["Si", 0.0, 0.0, 0.3652], ["Si", 0.1667, 0.3333, 0.3652], ["Si", 0.3333, 0.6667, 0.3652], ["Si", 0.3333, 0.1667, 0.3652], ["Si", 0.5, 0.5, 0.3652], ["Si", 0.6667, 0.8333, 0.3652], ["Si", 0.5, 1.0, 0.3652], ["Si", 0.6667, 0.3333, 0.3652], ["Si", 0.8333, 0.6667, 0.3652], ["Si", 0.8333, 0.1667, 0.3652], ["C", 0.1667, 0.6667, 0.3519], ["C", 0.3333, 0.0, 0.3519], ["C", 0.1667, 0.1667, 0.3519], ["C", 0.3333, 0.5, 0.3519], ["C", 0.5, 0.8333, 0.3519], ["C", 0.5, 0.3333, 0.3519], ["C", 0.6667, 0.6667, 0.3519], ["C", 0.8333, 0.0, 0.3519], ["C", 0.6667, 0.1667, 0.3519], ["C", 0.8333, 0.5, 0.3519], ["C", 0.0, 0.8333, 0.3519], ["C", 0.0, 0.3333, 0.3519], ["H", 0.1667, 0.6667, 0.3294], ["H", 0.3333, 0.0, 0.3294], ["H", 0.1667, 0.1667, 0.3294], ["H", 0.3333, 0.5, 0.3294], ["H", 0.5, 0.8333, 0.3294], ["H", 0.5, 0.3333, 0.3294], ["H", 0.6667, 0.6667, 0.3294], ["H", 0.8333, 0.0, 0.3294], ["H", 0.6667, 0.1667, 0.3294], ["H", 0.8333, 0.5, 0.3294], ["H", 0.0, 0.8333, 0.3294], ["H", 0.0, 0.3333, 0.3294], ["Si", 0.0007, 0.5027, 0.0003], ["Si", 0.1662, 0.8364, 0.9995], ["Si", 0.0004, 0.0012, 0.0001], ["Si", 0.1662, 0.331, 0.0012], ["Si", 0.3327, 0.6686, 0.9968], ["Si", 0.3308, 0.1688, 0.0004], ["Si", 0.5015, 0.5014, 0.0006], ["Si", 0.669, 0.8368, 0.0002], ["Si", 0.5022, 0.0009, 0.0002], ["Si", 0.6639, 0.3336, 0.9996], ["Si", 0.8305, 0.6643, 0.9994], ["Si", 0.8364, 0.1681, 0.9987], ["C", 0.1683, 0.6693, 0.0124], ["C", 0.3345, 0.0018, 0.0129], ["C", 0.1647, 0.1652, 0.0143], ["C", 0.3332, 0.5022, 0.0123], ["C", 0.4993, 0.8325, 0.0125], ["C", 0.4999, 0.3342, 0.0136], ["C", 0.6673, 0.6688, 0.0133], ["C", 0.8347, 0.0028, 0.0132], ["C", 0.6694, 0.1688, 0.0124], ["C", 0.8316, 0.4992, 0.0129], ["C", 0.9977, 0.8326, 0.0127], ["C", 0.9999, 0.3346, 0.013], ["Si", 0.1676, 0.6673, 0.0526], ["Si", 0.3335, 0.0001, 0.0528], ["Si", 0.1662, 0.1661, 0.0535], ["Si", 0.3334, 0.501, 0.0526], ["Si", 0.4992, 0.8325, 0.0526], ["Si", 0.5002, 0.3334, 0.0532], ["Si", 0.667, 0.6672, 0.053], ["Si", 0.8336, 0.0008, 0.053], ["Si", 0.6674, 0.1672, 0.0527], ["Si", 0.8329, 0.4999, 0.0529], ["Si", 0.9995, 0.833, 0.0528], ["Si", 0.9996, 0.3333, 0.053], ["C", 0.1667, 0.5, 0.0662], ["C", 0.3333, 0.8333, 0.0662], ["C", 0.1667, 1.0, 0.0662], ["C", 0.3333, 0.3333, 0.0662], ["C", 0.5, 0.6667, 0.0662], ["C", 0.5, 0.1667, 0.0662], ["C", 0.6667, 0.5, 0.0662], ["C", 0.8333, 0.8333, 0.0662], ["C", 0.6667, 1.0, 0.0662], ["C", 0.8333, 0.3333, 0.0662], ["C", 0.0, 0.6667, 0.0662], ["C", 0.0, 0.1667, 0.0662], ["Si", 0.1667, 0.5, 0.1061], ["Si", 0.3333, 0.8333, 0.1061], ["Si", 0.1667, 1.0, 0.1061], ["Si", 0.3333, 0.3333, 0.1061], ["Si", 0.5, 0.6667, 0.1061], ["Si", 0.5, 0.1667, 0.1061], ["Si", 0.6667, 0.5, 0.1061], ["Si", 0.8333, 0.8333, 0.1061], ["Si", 0.6667, 1.0, 0.1061], ["Si", 0.8333, 0.3333, 0.1061], ["Si", 0.0, 0.6667, 0.1061], ["Si", 0.0, 0.1667, 0.1061], ["C", 0.1667, 0.6667, 0.1194], ["C", 0.3333, 0.0, 0.1194], ["C", 0.1667, 0.1667, 0.1194], ["C", 0.3333, 0.5, 0.1194], ["C", 0.5, 0.8333, 0.1194], ["C", 0.5, 0.3333, 0.1194], ["C", 0.6667, 0.6667, 0.1194], ["C", 0.8333, 0.0, 0.1194], ["C", 0.6667, 0.1667, 0.1194], ["C", 0.8333, 0.5, 0.1194], ["C", 0.0, 0.8333, 0.1194], ["C", 0.0, 0.3333, 0.1194], ["Si", 0.1667, 0.6667, 0.1592], ["Si", 0.3333, 0.0, 0.1592], ["Si", 0.1667, 0.1667, 0.1592], ["Si", 0.3333, 0.5, 0.1592], ["Si", 0.5, 0.8333, 0.1592], ["Si", 0.5, 0.3333, 0.1592], ["Si", 0.6667, 0.6667, 0.1592], ["Si", 0.8333, 0.0, 0.1592], ["Si", 0.6667, 0.1667, 0.1592], ["Si", 0.8333, 0.5, 0.1592], ["Si", 0.0, 0.8333, 0.1592], ["Si", 0.0, 0.3333, 0.1592], ["C", 1.0, 0.5, 0.1723], ["C", 0.1667, 0.8333, 0.1723], ["C", 0.0, 0.0, 0.1723], ["C", 0.1667, 0.3333, 0.1723], ["C", 0.3333, 0.6667, 0.1723], ["C", 0.3333, 0.1667, 0.1723], ["C", 0.5, 0.5, 0.1723], ["C", 0.6667, 0.8333, 0.1723], ["C", 0.5, 1.0, 0.1723], ["C", 0.6667, 0.3333, 0.1723], ["C", 0.8333, 0.6667, 0.1723], ["C", 0.8333, 0.1667, 0.1723], ["Si", 1.0, 0.5, 0.2122], ["Si", 0.1667, 0.8333, 0.2122], ["Si", 0.0, 0.0, 0.2122], ["Si", 0.1667, 0.3333, 0.2122], ["Si", 0.3333, 0.6667, 0.2122], ["Si", 0.3333, 0.1667, 0.2122], ["Si", 0.5, 0.5, 0.2122], ["Si", 0.6667, 0.8333, 0.2122], ["Si", 0.5, 1.0, 0.2122], ["Si", 0.6667, 0.3333, 0.2122], ["Si", 0.8333, 0.6667, 0.2122], ["Si", 0.8333, 0.1667, 0.2122], ["C", 0.1667, 0.6667, 0.2255], ["C", 0.3333, 0.0, 0.2255], ["C", 0.1667, 0.1667, 0.2255], ["C", 0.3333, 0.5, 0.2255], ["C", 0.5, 0.8333, 0.2255], ["C", 0.5, 0.3333, 0.2255], ["C", 0.6667, 0.6667, 0.2255], ["C", 0.8333, 0.0, 0.2255], ["C", 0.6667, 0.1667, 0.2255], ["C", 0.8333, 0.5, 0.2255], ["C", 0.0, 0.8333, 0.2255], ["C", 0.0, 0.3333, 0.2255], ["H", 0.1667, 0.6667, 0.248], ["H", 0.3333, 0.0, 0.248], ["H", 0.1667, 0.1667, 0.248], ["H", 0.3333, 0.5, 0.248], ["H", 0.5, 0.8333, 0.248], ["H", 0.5, 0.3333, 0.248], ["H", 0.6667, 0.6667, 0.248], ["H", 0.8333, 0.0, 0.248], ["H", 0.6667, 0.1667, 0.248], ["H", 0.8333, 0.5, 0.248], ["H", 0.0, 0.8333, 0.248], ["H", 0.0, 0.3333, 0.248], ["O", 0.0104, 0.0167, 0.6123], ["O", 0.6799, 0.8502, 0.9656], ["N", 0.2222, 0.3054, 0.8538], ["Y", 0.6402, 0.0322, 0.6408], ["O", 0.7988, 0.1405, 0.6797], ["O", 0.2583, 0.0184, 0.8572], ["Tb", 0.2431, 0.6426, 0.7604], ["O", 0.8644, 0.5361, 0.9131], ["O", 0.9758, 0.7085, 0.8233], ["Y", 0.443, 0.1229, 0.9386], ["Y", 0.4659, 0.0261, 0.8751], ["Y", 0.0684, 0.5992, 0.6978], ["O", 0.6668, 0.2528, 0.7522], ["O", 0.1605, 0.839, 0.9651], ["Y", 0.0136, 0.5274, 0.8133], ["O", 0.5325, 0.1635, 0.6667], ["O", 0.5295, 0.0094, 0.7147], ["O", 0.8495, 0.1749, 0.9634], ["O", 0.827, 0.4867, 0.6805], ["Tb", 0.2705, 0.3742, 0.6953], ["O", 0.1624, 0.4906, 0.6731], ["O", 0.8807, 0.8429, 0.6794], ["O", 0.359, 0.9091, 0.9157], ["O", 0.5668, 0.2431, 0.8476], ["N", 0.4813, 0.4124, 0.7988], ["Y", 0.8366, 0.3403, 0.9362], ["Y", 0.7941, 0.4926, 0.7563], ["O", 0.6962, 0.0234, 0.8015], ["Y", 0.1611, 0.4543, 0.8727], ["O", 0.6159, 0.6937, 0.9174], ["O", 0.1576, 0.8096, 0.6697], ["N", 0.5113, 0.8494, 0.8655], ["O", 0.1863, 0.3208, 0.6115], ["O", 0.7699, 0.7009, 0.7748], ["Y", 0.5583, 0.2478, 0.8013], ["N", 0.3217, 0.5215, 0.732], ["Y", 0.5389, 0.5905, 0.7561], ["Y", 0.1425, 0.6824, 0.9372], ["Tb", 0.0139, 0.1683, 0.9337], ["Tb", 0.7694, 0.4045, 0.8727], ["N", 0.3312, 0.6704, 0.9593], ["N", 0.0937, 0.394, 0.9153], ["N", 0.0316, 0.5135, 0.6169], ["O", 0.4673, 0.9811, 0.6114], ["O", 0.3251, 0.1748, 0.9666], ["O", 0.277, 0.1649, 0.6754], ["Y", 0.0764, 0.0627, 0.8596], ["Y", 0.2346, 0.3025, 0.8062], ["O", 0.6569, 0.3311, 0.9641], ["O", 0.6741, 0.8663, 0.6128], ["Y", 0.1897, 0.9046, 0.8152], ["O", 0.8321, 0.0631, 0.75], ["O", 0.5056, 0.4999, 0.9662], ["O", 0.495, 0.4843, 0.6683], ["Y", 0.5158, 0.8441, 0.9356], ["Y", 0.4333, 0.281, 0.6404], ["Tb", 0.4542, 0.7686, 0.7072], ["Y", 0.6894, 0.241, 0.7011], ["O", 0.0652, 0.2083, 0.7123], ["O", 0.6227, 0.3099, 0.6119], ["O", 0.6991, 0.7931, 0.8267], ["Y", 0.2483, 0.7219, 0.6349], ["N", 0.6324, 0.231, 0.9057], ["Y", 0.8385, 0.8302, 0.9383], ["O", 0.8166, 0.6542, 0.9647], ["Y", 0.6408, 0.491, 0.9315], ["O", 0.514, 0.0051, 0.9656], ["O", 0.4231, 0.0097, 0.7958], ["N", 0.9936, 0.4994, 0.7407], ["N", 0.9058, 0.9764, 0.8986], ["O", 0.4888, 0.4671, 0.6104], ["Y", 0.7048, 0.6187, 0.6911], ["O", 0.6526, 0.7674, 0.7162], ["N", 0.8247, 0.6675, 0.6183], ["O", 0.4201, 0.3579, 0.912], ["Tb", 0.3272, 0.9989, 0.6911], ["N", 0.8244, 0.1918, 0.6153], ["Y", 0.6825, 0.7932, 0.874], ["Tb", 0.5359, 0.6622, 0.6345], ["O", 0.4707, 0.804, 0.6625], ["O", 0.256, 0.7739, 0.7218], ["Tb", 0.0125, 0.3011, 0.748], ["Tb", 0.8202, 0.469, 0.6327], ["Y", 0.6019, 0.024, 0.7606], ["O", 0.9953, 0.0036, 0.9653], ["O", 0.9978, 0.507, 0.9658], ["Tb", 0.3242, 0.4679, 0.9396], ["O", 0.634, 0.4891, 0.7279], ["N", 0.3656, 0.651, 0.6105], ["O", 0.2373, 0.7124, 0.8066], ["O", 0.7837, 0.4358, 0.8016], ["Tb", 0.8441, 0.9399, 0.7912], ["Y", 0.5009, 0.8372, 0.8173], ["Y", 0.7274, 0.6057, 0.818], ["O", 0.971, 0.4307, 0.8539], ["Tb", 0.0041, 0.8613, 0.6406], ["O", 0.1188, 0.4084, 0.7881], ["Y", 0.4414, 0.3402, 0.8665], ["Y", 0.0286, 0.3177, 0.6381], ["N", 0.074, 0.0517, 0.8104], ["Y", 0.8575, 0.0019, 0.7051], ["O", 0.1643, 0.8437, 0.6114], ["O", 0.1641, 0.3169, 0.967], ["O", 0.6583, 0.542, 0.8649], ["O", 0.4877, 0.7743, 0.7681]]}, "structure_after_r2scan": {"lattice_angstrom": [[9.228, 5.328, 0.0], [-9.228, 5.328, 0.0], [0.0, 0.0, 47.461]], "sites_fractional": [["Si", 0.0114, 0.5056, 0.5804], ["Si", 0.1616, 0.8349, 0.5765], ["Si", 0.998, 0.0013, 0.5783], ["Si", 0.1737, 0.3323, 0.577], ["Si", 0.3407, 0.661, 0.5766], ["Si", 0.3306, 0.1643, 0.5679], ["Si", 0.4953, 0.4939, 0.5767], ["Si", 0.6691, 0.8428, 0.5781], ["Si", 0.4939, 0.9932, 0.5772], ["Si", 0.6554, 0.322, 0.5778], ["Si", 0.828, 0.6665, 0.5818], ["Si", 0.8341, 0.174, 0.5803], ["C", 0.1713, 0.6707, 0.5648], ["C", 0.331, 0.9979, 0.5631], ["C", 0.1641, 0.1633, 0.563], ["C", 0.3336, 0.4945, 0.5622], ["C", 0.5011, 0.8336, 0.5633], ["C", 0.4986, 0.3312, 0.5625], ["C", 0.6641, 0.6676, 0.5662], ["C", 0.8354, 0.0062, 0.5649], ["C", 0.6623, 0.1621, 0.5647], ["C", 0.8309, 0.4963, 0.5679], ["C", 0.9936, 0.8311, 0.5649], ["C", 0.0049, 0.3361, 0.5655], ["Si", 0.167, 0.6666, 0.5249], ["Si", 0.3332, 0.9989, 0.523], ["Si", 0.1652, 0.166, 0.5231], ["Si", 0.3332, 0.4994, 0.5237], ["Si", 0.501, 0.8337, 0.5243], ["Si", 0.5004, 0.3336, 0.5229], ["Si", 0.6665, 0.6676, 0.5254], ["Si", 0.8333, 0.0012, 0.5251], ["Si", 0.6667, 0.1655, 0.5249], ["Si", 0.8335, 0.4993, 0.5261], ["Si", 0.9972, 0.8317, 0.525], ["Si", 0.0009, 0.3343, 0.5254], ["C", 0.1667, 0.5, 0.5112], ["C", 0.3333, 0.8333, 0.5112], ["C", 0.1667, 1.0, 0.5112], ["C", 0.3333, 0.3333, 0.5112], ["C", 0.5, 0.6667, 0.5112], ["C", 0.5, 0.1667, 0.5112], ["C", 0.6667, 0.5, 0.5112], ["C", 0.8333, 0.8333, 0.5112], ["C", 0.6667, 1.0, 0.5112], ["C", 0.8333, 0.3333, 0.5112], ["C", 0.0, 0.6667, 0.5112], ["C", 0.0, 0.1667, 0.5112], ["Si", 0.1667, 0.5, 0.4713], ["Si", 0.3333, 0.8333, 0.4713], ["Si", 0.1667, 1.0, 0.4713], ["Si", 0.3333, 0.3333, 0.4713], ["Si", 0.5, 0.6667, 0.4713], ["Si", 0.5, 0.1667, 0.4713], ["Si", 0.6667, 0.5, 0.4713], ["Si", 0.8333, 0.8333, 0.4713], ["Si", 0.6667, 1.0, 0.4713], ["Si", 0.8333, 0.3333, 0.4713], ["Si", 0.0, 0.6667, 0.4713], ["Si", 0.0, 0.1667, 0.4713], ["C", 0.1667, 0.6667, 0.458], ["C", 0.3333, 0.0, 0.458], ["C", 0.1667, 0.1667, 0.458], ["C", 0.3333, 0.5, 0.458], ["C", 0.5, 0.8333, 0.458], ["C", 0.5, 0.3333, 0.458], ["C", 0.6667, 0.6667, 0.458], ["C", 0.8333, 0.0, 0.458], ["C", 0.6667, 0.1667, 0.458], ["C", 0.8333, 0.5, 0.458], ["C", 0.0, 0.8333, 0.458], ["C", 0.0, 0.3333, 0.458], ["Si", 0.1667, 0.6667, 0.4182], ["Si", 0.3333, 0.0, 0.4182], ["Si", 0.1667, 0.1667, 0.4182], ["Si", 0.3333, 0.5, 0.4182], ["Si", 0.5, 0.8333, 0.4182], ["Si", 0.5, 0.3333, 0.4182], ["Si", 0.6667, 0.6667, 0.4182], ["Si", 0.8333, 0.0, 0.4182], ["Si", 0.6667, 0.1667, 0.4182], ["Si", 0.8333, 0.5, 0.4182], ["Si", 0.0, 0.8333, 0.4182], ["Si", 0.0, 0.3333, 0.4182], ["C", 1.0, 0.5, 0.4051], ["C", 0.1667, 0.8333, 0.4051], ["C", 0.0, 0.0, 0.4051], ["C", 0.1667, 0.3333, 0.4051], ["C", 0.3333, 0.6667, 0.4051], ["C", 0.3333, 0.1667, 0.4051], ["C", 0.5, 0.5, 0.4051], ["C", 0.6667, 0.8333, 0.4051], ["C", 0.5, 1.0, 0.4051], ["C", 0.6667, 0.3333, 0.4051], ["C", 0.8333, 0.6667, 0.4051], ["C", 0.8333, 0.1667, 0.4051], ["Si", 1.0, 0.5, 0.3652], ["Si", 0.1667, 0.8333, 0.3652], ["Si", 0.0, 0.0, 0.3652], ["Si", 0.1667, 0.3333, 0.3652], ["Si", 0.3333, 0.6667, 0.3652], ["Si", 0.3333, 0.1667, 0.3652], ["Si", 0.5, 0.5, 0.3652], ["Si", 0.6667, 0.8333, 0.3652], ["Si", 0.5, 1.0, 0.3652], ["Si", 0.6667, 0.3333, 0.3652], ["Si", 0.8333, 0.6667, 0.3652], ["Si", 0.8333, 0.1667, 0.3652], ["C", 0.1667, 0.6667, 0.3519], ["C", 0.3333, 0.0, 0.3519], ["C", 0.1667, 0.1667, 0.3519], ["C", 0.3333, 0.5, 0.3519], ["C", 0.5, 0.8333, 0.3519], ["C", 0.5, 0.3333, 0.3519], ["C", 0.6667, 0.6667, 0.3519], ["C", 0.8333, 0.0, 0.3519], ["C", 0.6667, 0.1667, 0.3519], ["C", 0.8333, 0.5, 0.3519], ["C", 0.0, 0.8333, 0.3519], ["C", 0.0, 0.3333, 0.3519], ["H", 0.1667, 0.6667, 0.3294], ["H", 0.3333, 0.0, 0.3294], ["H", 0.1667, 0.1667, 0.3294], ["H", 0.3333, 0.5, 0.3294], ["H", 0.5, 0.8333, 0.3294], ["H", 0.5, 0.3333, 0.3294], ["H", 0.6667, 0.6667, 0.3294], ["H", 0.8333, 0.0, 0.3294], ["H", 0.6667, 0.1667, 0.3294], ["H", 0.8333, 0.5, 0.3294], ["H", 0.0, 0.8333, 0.3294], ["H", 0.0, 0.3333, 0.3294], ["Si", 0.0014, 0.5027, 0.0008], ["Si", 0.1658, 0.8359, 0.9995], ["Si", 0.0008, 0.0011, 0.0005], ["Si", 0.1658, 0.3298, 0.0015], ["Si", 0.333, 0.6674, 0.9971], ["Si", 0.3314, 0.169, 0.0003], ["Si", 0.5015, 0.5004, 0.0009], ["Si", 0.6702, 0.8362, 0.0005], ["Si", 0.5029, 0.9998, 0.0008], ["Si", 0.664, 0.3331, 0.0003], ["Si", 0.8303, 0.6632, 1.0], ["Si", 0.8361, 0.1674, 0.9994], ["C", 0.1689, 0.6695, 0.0126], ["C", 0.3348, 0.0015, 0.0127], ["C", 0.1655, 0.1649, 0.0144], ["C", 0.3331, 0.5008, 0.0124], ["C", 0.5001, 0.8316, 0.0126], ["C", 0.4998, 0.3337, 0.0138], ["C", 0.6672, 0.6679, 0.0135], ["C", 0.835, 0.0024, 0.0135], ["C", 0.6692, 0.1681, 0.0128], ["C", 0.8322, 0.4987, 0.0133], ["C", 0.9979, 0.8323, 0.0128], ["C", 0.0004, 0.3343, 0.0132], ["Si", 0.1677, 0.6674, 0.0526], ["Si", 0.3334, 0.0001, 0.0527], ["Si", 0.1663, 0.1659, 0.0535], ["Si", 0.3332, 0.5007, 0.0527], ["Si", 0.4993, 0.8322, 0.0527], ["Si", 0.5, 0.3332, 0.0532], ["Si", 0.6668, 0.667, 0.0531], ["Si", 0.8337, 0.0007, 0.0531], ["Si", 0.6675, 0.1671, 0.0529], ["Si", 0.8328, 0.4997, 0.053], ["Si", 0.9994, 0.8329, 0.0528], ["Si", 0.9997, 0.3332, 0.053], ["C", 0.1667, 0.5, 0.0662], ["C", 0.3333, 0.8333, 0.0662], ["C", 0.1667, 1.0, 0.0662], ["C", 0.3333, 0.3333, 0.0662], ["C", 0.5, 0.6667, 0.0662], ["C", 0.5, 0.1667, 0.0662], ["C", 0.6667, 0.5, 0.0662], ["C", 0.8333, 0.8333, 0.0662], ["C", 0.6667, 1.0, 0.0662], ["C", 0.8333, 0.3333, 0.0662], ["C", 0.0, 0.6667, 0.0662], ["C", 0.0, 0.1667, 0.0662], ["Si", 0.1667, 0.5, 0.1061], ["Si", 0.3333, 0.8333, 0.1061], ["Si", 0.1667, 1.0, 0.1061], ["Si", 0.3333, 0.3333, 0.1061], ["Si", 0.5, 0.6667, 0.1061], ["Si", 0.5, 0.1667, 0.1061], ["Si", 0.6667, 0.5, 0.1061], ["Si", 0.8333, 0.8333, 0.1061], ["Si", 0.6667, 1.0, 0.1061], ["Si", 0.8333, 0.3333, 0.1061], ["Si", 0.0, 0.6667, 0.1061], ["Si", 0.0, 0.1667, 0.1061], ["C", 0.1667, 0.6667, 0.1194], ["C", 0.3333, 0.0, 0.1194], ["C", 0.1667, 0.1667, 0.1194], ["C", 0.3333, 0.5, 0.1194], ["C", 0.5, 0.8333, 0.1194], ["C", 0.5, 0.3333, 0.1194], ["C", 0.6667, 0.6667, 0.1194], ["C", 0.8333, 0.0, 0.1194], ["C", 0.6667, 0.1667, 0.1194], ["C", 0.8333, 0.5, 0.1194], ["C", 0.0, 0.8333, 0.1194], ["C", 0.0, 0.3333, 0.1194], ["Si", 0.1667, 0.6667, 0.1592], ["Si", 0.3333, 0.0, 0.1592], ["Si", 0.1667, 0.1667, 0.1592], ["Si", 0.3333, 0.5, 0.1592], ["Si", 0.5, 0.8333, 0.1592], ["Si", 0.5, 0.3333, 0.1592], ["Si", 0.6667, 0.6667, 0.1592], ["Si", 0.8333, 0.0, 0.1592], ["Si", 0.6667, 0.1667, 0.1592], ["Si", 0.8333, 0.5, 0.1592], ["Si", 0.0, 0.8333, 0.1592], ["Si", 0.0, 0.3333, 0.1592], ["C", 1.0, 0.5, 0.1723], ["C", 0.1667, 0.8333, 0.1723], ["C", 0.0, 0.0, 0.1723], ["C", 0.1667, 0.3333, 0.1723], ["C", 0.3333, 0.6667, 0.1723], ["C", 0.3333, 0.1667, 0.1723], ["C", 0.5, 0.5, 0.1723], ["C", 0.6667, 0.8333, 0.1723], ["C", 0.5, 1.0, 0.1723], ["C", 0.6667, 0.3333, 0.1723], ["C", 0.8333, 0.6667, 0.1723], ["C", 0.8333, 0.1667, 0.1723], ["Si", 1.0, 0.5, 0.2122], ["Si", 0.1667, 0.8333, 0.2122], ["Si", 0.0, 0.0, 0.2122], ["Si", 0.1667, 0.3333, 0.2122], ["Si", 0.3333, 0.6667, 0.2122], ["Si", 0.3333, 0.1667, 0.2122], ["Si", 0.5, 0.5, 0.2122], ["Si", 0.6667, 0.8333, 0.2122], ["Si", 0.5, 1.0, 0.2122], ["Si", 0.6667, 0.3333, 0.2122], ["Si", 0.8333, 0.6667, 0.2122], ["Si", 0.8333, 0.1667, 0.2122], ["C", 0.1667, 0.6667, 0.2255], ["C", 0.3333, 0.0, 0.2255], ["C", 0.1667, 0.1667, 0.2255], ["C", 0.3333, 0.5, 0.2255], ["C", 0.5, 0.8333, 0.2255], ["C", 0.5, 0.3333, 0.2255], ["C", 0.6667, 0.6667, 0.2255], ["C", 0.8333, 0.0, 0.2255], ["C", 0.6667, 0.1667, 0.2255], ["C", 0.8333, 0.5, 0.2255], ["C", 0.0, 0.8333, 0.2255], ["C", 0.0, 0.3333, 0.2255], ["H", 0.1667, 0.6667, 0.248], ["H", 0.3333, 0.0, 0.248], ["H", 0.1667, 0.1667, 0.248], ["H", 0.3333, 0.5, 0.248], ["H", 0.5, 0.8333, 0.248], ["H", 0.5, 0.3333, 0.248], ["H", 0.6667, 0.6667, 0.248], ["H", 0.8333, 0.0, 0.248], ["H", 0.6667, 0.1667, 0.248], ["H", 0.8333, 0.5, 0.248], ["H", 0.0, 0.8333, 0.248], ["H", 0.0, 0.3333, 0.248], ["O", 0.0111, 0.0162, 0.6122], ["O", 0.6835, 0.848, 0.9659], ["N", 0.2192, 0.2996, 0.854], ["Y", 0.6465, 0.0334, 0.6399], ["O", 0.7885, 0.117, 0.6815], ["O", 0.2652, 0.0108, 0.8567], ["Tb", 0.2508, 0.6391, 0.76], ["O", 0.8676, 0.539, 0.9145], ["O", 0.9828, 0.7087, 0.8226], ["Y", 0.4474, 0.1188, 0.9399], ["Y", 0.4697, 0.0223, 0.8769], ["Y", 0.076, 0.6035, 0.6976], ["O", 0.7346, 0.2591, 0.7484], ["O", 0.1596, 0.8382, 0.9652], ["Y", 0.0238, 0.5309, 0.8136], ["O", 0.5306, 0.1603, 0.6665], ["O", 0.5247, 0.0182, 0.7167], ["O", 0.8481, 0.1739, 0.964], ["O", 0.8326, 0.4824, 0.6802], ["Tb", 0.2639, 0.3737, 0.698], ["O", 0.1555, 0.4762, 0.6751], ["O", 0.8954, 0.8389, 0.682], ["O", 0.3597, 0.9048, 0.9164], ["O", 0.5766, 0.2367, 0.8509], ["N", 0.4815, 0.3906, 0.8104], ["Y", 0.8363, 0.3419, 0.938], ["Y", 0.8073, 0.4984, 0.7565], ["O", 0.7007, 0.0322, 0.8034], ["Y", 0.1664, 0.4541, 0.8732], ["O", 0.6237, 0.6965, 0.9177], ["O", 0.1642, 0.8094, 0.6693], ["N", 0.5162, 0.846, 0.8665], ["O", 0.1919, 0.3169, 0.6108], ["O", 0.7767, 0.698, 0.7756], ["Y", 0.5711, 0.241, 0.8066], ["N", 0.3506, 0.5453, 0.7305], ["Y", 0.5638, 0.6185, 0.7523], ["Y", 0.1435, 0.6822, 0.9374], ["Tb", 0.0093, 0.1673, 0.9343], ["Tb", 0.7791, 0.4068, 0.875], ["N", 0.3326, 0.6692, 0.9598], ["N", 0.0939, 0.3958, 0.9154], ["N", 0.0358, 0.5228, 0.6167], ["O", 0.4656, 0.974, 0.6113], ["O", 0.3284, 0.177, 0.9663], ["O", 0.2775, 0.1698, 0.6774], ["Y", 0.0847, 0.0591, 0.8607], ["Y", 0.2324, 0.293, 0.8071], ["O", 0.6563, 0.3295, 0.965], ["O", 0.6734, 0.865, 0.6127], ["Y", 0.1962, 0.9052, 0.8149], ["O", 0.823, 0.0358, 0.7516], ["O", 0.5047, 0.4984, 0.9665], ["O", 0.5023, 0.4838, 0.669], ["Y", 0.5196, 0.8409, 0.9367], ["Y", 0.4375, 0.2878, 0.6428], ["Tb", 0.4639, 0.7796, 0.7063], ["Y", 0.6942, 0.2355, 0.7], ["O", 0.0612, 0.2162, 0.7184], ["O", 0.6169, 0.3032, 0.6119], ["O", 0.6981, 0.7873, 0.8271], ["Y", 0.265, 0.7469, 0.6329], ["N", 0.6376, 0.2273, 0.9077], ["Y", 0.8458, 0.8281, 0.939], ["O", 0.816, 0.6515, 0.9653], ["Y", 0.638, 0.4898, 0.9321], ["O", 0.5165, 0.0018, 0.9662], ["O", 0.4276, 0.0145, 0.7939], ["N", 0.012, 0.5212, 0.7422], ["N", 0.9128, 0.9726, 0.8981], ["O", 0.489, 0.464, 0.6105], ["Y", 0.714, 0.6147, 0.6904], ["O", 0.6615, 0.7678, 0.7155], ["N", 0.8238, 0.6665, 0.6186], ["O", 0.4254, 0.372, 0.9098], ["Tb", 0.328, 0.9999, 0.692], ["N", 0.8309, 0.1968, 0.6158], ["Y", 0.6914, 0.7939, 0.8751], ["Tb", 0.5351, 0.6602, 0.6344], ["O", 0.472, 0.807, 0.6617], ["O", 0.2641, 0.7773, 0.7216], ["Tb", 0.9714, 0.2899, 0.7518], ["Tb", 0.8196, 0.4655, 0.6322], ["Y", 0.6044, 0.0218, 0.7616], ["O", 0.9962, 0.0041, 0.9657], ["O", 0.0006, 0.5089, 0.9664], ["Tb", 0.3219, 0.465, 0.9396], ["O", 0.6458, 0.4899, 0.7282], ["N", 0.3603, 0.6439, 0.6109], ["O", 0.2496, 0.7132, 0.8077], ["O", 0.7902, 0.4323, 0.8011], ["Tb", 0.8454, 0.9355, 0.7927], ["Y", 0.5072, 0.836, 0.8186], ["Y", 0.7331, 0.6024, 0.819], ["O", 0.9809, 0.4401, 0.8545], ["Tb", 0.0043, 0.8594, 0.6404], ["O", 0.1183, 0.4028, 0.7878], ["Y", 0.4502, 0.3483, 0.8633], ["Y", 0.044, 0.3349, 0.6362], ["N", 0.0773, 0.0467, 0.8115], ["Y", 0.8703, 0.9997, 0.7069], ["O", 0.1669, 0.8541, 0.6106], ["O", 0.1622, 0.3142, 0.9672], ["O", 0.6733, 0.5456, 0.8654], ["O", 0.503, 0.7811, 0.7697]]}, "definitions": "The barrier for holes is the channel's valence edge less the insulator's, and that for electrons is the insulator's conduction edge less the channel's. By our own rule, the glass's valence edge passes over one filled level for every 20 anions, which in oxides usually puts it 0.2 to 0.7 eV under the highest, and with nitrogen can put it further. Its conduction edge passes over up to as many empty levels that are spread over fewer than ten atoms.", "run_times": ["r²SCAN and HSE06 on the channel's crystal in our DFT code (8 atoms): 8 s on 16 vCPUs (Intel Xeon).", "melt, quench and vibrations of the glass with PET-MAD, 6 runs (97 atoms): 1,461 to 2,241 s each on 4 vCPUs (AMD EPYC).", "r²SCAN relaxation of the glass in our DFT code, 6 runs (97 atoms): 212 to 545 s each on 16 vCPUs (Intel Xeon).", "levels of the glass in our DFT code, once with HSE06 and twice with dielectric-dependent PBE0, 6 runs (97 atoms): 328 to 853 s each on 16 vCPUs (Intel Xeon).", "melt and quench of the insulator on the channel with PET-MAD, 10 runs (273 atoms): 645 to 2,312 s each on 16 vCPUs (AMD EPYC, Intel Xeon).", "r²SCAN relaxation of the stack in our DFT code, 10 runs (369 atoms): 229 to 642 s each on 16 vCPUs (Intel Xeon)."]}